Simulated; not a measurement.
{"formula": "AgSO4", "space_group": "I-4", "property": "band gap", "method": {"name": "HSE06, without phonons or spin–orbit coupling", "program": "dft", "known_error": "We have no test on such magnets, and in our tests on 44 magnetic insulators of 3d metals HSE06 missed the measured gap by 0.7 eV on average."}, "notes": ["Whether the gap is direct is judged in the zone of the magnetic cell, which is twice as large as the crystal's primitive cell and folds its bands.", "The remaining notes are on the crystal's structure and ground state.", "r²SCAN can choose the wrong magnetic order, or give one to a crystal that really has none."], "structure": {"cell": {"a": 5.907, "c": 4.637}, "sites": [["Ag", "2a", 0, 0, 0], ["S", "2c", 0, 0.5, 0.25], ["O", "8g", 0.13, 0.3388, 0.0688]], "relaxed_in": "r²SCAN", "starting_structure": "a calculated one from the Alexandria database"}, "values": {"band_gap_eV": 1.9, "gap_type": "indirect", "least_direct_gap_eV": 2.08, "sizes_of_the_largest_moments_within_atomic_spheres_μB": {"Ag": 0.54}}, "ground_state": {"method": "r²SCAN", "program": "dft", "energy_above_hull_meV_per_atom": 20, "band_gap_eV": 0.59, "magnetic_order": "antiferromagnetic"}, "notes_on_the_results": {"notes": ["The remaining notes are on the crystal's structure and ground state.", "The crystal lies 20 meV per atom above another structure of this formula, one from the Materials Project in space group C2/c.", "Another structure of this formula, one from the Materials Project in space group P-1, lies 15 meV per atom below the crystal."]}, "run_times": {"this_property": ["HSE06 single point with band energies (12 atoms, 54 k-points, bands at 4 k-points, spin-polarised): 20 s on 16 vCPUs (AMD EPYC)."]}}